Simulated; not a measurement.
{"formula": "TmSc3(BO3)4", "space_group": "P-1", "property": "relaxed structure and formation energy", "method": {"name": "r²SCAN", "program": "our DFT code", "known_error": "On compounds of trivalent lanthanides with 4f in the core in our tests, it missed measured volumes by 1.5% and five formation enthalpies by 0.1 eV per atom on average. Its competing phases and elements may have used any of our builds. Put on one zero, their energies agreed within 0.13 meV per atom in nine of ten, but about one magnetic run in fifty ended in another state."}, "notes": ["A learned potential took the relaxation's first steps, and DFT finished it. No distortion of lower symmetry was looked for, except any that an order of spins or orbitals brings, so the crystal may be unstable against one.", "The hull is built from a list of measured and predicted phases of these elements, in the same method. Most of those were relaxed by a learned potential and then loosely by DFT, which in a few left the potential's cell as it was.", "A label such as Sc1 counts that element's sites, in the structure's order.", "Tm is calculated as trivalent, with its 4f electrons held in the core, so their moment and levels are left out. Its PAW file is pslibrary's, regenerated with an added f projector that was set by agreement with VASP.", "Holding 4f in the core leaves false steps in formation energy from one lanthanide to the next. In our tests against measurement, and relative to La₂O₃, the sesquioxides in plain r²SCAN are bound too weakly by 0.4 eV for each Pr, 0.25 for Nd and 0.1 for Sm, and too strongly by up to 0.1 for Tb to Er and 0.2 for Tm. Gd's and Lu's, with 4f in the valence, are 0.15 and 0.2 too weak on that scale. The steps are smaller in alloys. The energy above the hull mostly cancels these steps. A frozen 4f shell overstates the lanthanides' contraction. In our r²SCAN tests against measured cells, insulators' volumes were typically 2% too large with Pr or Nd and 1 to 2% too small with Dy to Tm, against 0.5% too large with Y, La or Lu. Tm's empty 4f level may really lie below the conduction band, and narrow the gap.", "The gap in r²SCAN is usually too narrow, unless a real 4f level lies inside it."], "caution": "Some of these results are doubtful; see the notes after them.", "structure": {"cell": {"a": 4.799, "b": 5.871, "c": 7.595, "alpha": 104.92, "beta": 90.06, "gamma": 90.02}, "sites": [["Tm", "1a", 0, 0, 0], ["Sc", "1b", 0, 0, 0.5], ["Sc", "1e", 0.5, 0.5, 0], ["Sc", "1h", 0.5, 0.5, 0.5], ["B", "2i", 0.0019, 0.4951, 0.7473], ["B", "2i", 0.498, 0.9974, 0.2564], ["O", "2i", 0.144, 0.3538, 0.602], ["O", "2i", 0.1493, 0.6319, 0.892], ["O", "2i", 0.2119, 0.9979, 0.2598], ["O", "2i", 0.2859, 0.4968, 0.2506], ["O", "2i", 0.3523, 0.8541, 0.6059], ["O", "2i", 0.3672, 0.149, 0.8895]], "relaxed_in": "r²SCAN", "before_relaxation": {"source": "a guess, made by putting other elements into another crystal's structure, and relaxing or resizing it with learned potentials", "space_group": "P-1", "cell": {"a": 4.79, "b": 5.904, "c": 7.615, "alpha": 105.41, "beta": 90.1, "gamma": 90.01}, "sites": [["Tm", "1a", 0, 0, 0], ["Sc", "1b", 0, 0, 0.5], ["Sc", "1e", 0.5, 0.5, 0], ["Sc", "1h", 0.5, 0.5, 0.5], ["B", "2i", 0.002, 0.4948, 0.7474], ["B", "2i", 0.498, 0.9976, 0.2561], ["O", "2i", 0.1446, 0.3535, 0.6022], ["O", "2i", 0.149, 0.6321, 0.8924], ["O", "2i", 0.2117, 0.9982, 0.2598], ["O", "2i", 0.2861, 0.4975, 0.2509], ["O", "2i", 0.3519, 0.8537, 0.6062], ["O", "2i", 0.3673, 0.149, 0.89]]}}, "values": {"formation_energy_eV_per_atom": -3.303, "energy_above_hull_meV_per_atom": 10, "band_gap_eV": 4.82, "density_g_per_cm3": 4.33, "volume_Å3_per_atom": 10.34, "magnetic_order_without_4f_moments": "none", "dimensions_of_bonding": 3, "is_polar": false, "nearest_neighbours_Å": {"B–O": 1.37, "Sc–O": 2.09, "Tm–O": 2.22}, "neighbours": {"Tm": "6 O (4 at 2.22 and 2 at 2.23 Å) [TmO₆ octahedron, angles 86 to 94°]", "Sc1 and Sc2": "6 O at 2.09 to 2.17 Å [ScO₆ octahedron, angles 87 to 93°]", "Sc3": "6 O (2 at 2.14 and 4 at 2.15 Å) [ScO₆ octahedron]", "B1 and B2": "3 O at 1.37 to 1.38 Å", "O1, O4 and O5": "1 B at 1.38 Å and 2 Sc at 2.14 to 2.17 Å", "O2, O3 and O6": "1 B at 1.37 to 1.38 Å, 1 Sc at 2.09 to 2.11 Å and 1 Tm at 2.22 to 2.23 Å"}, "shortest_distances_of_other_pairs_Å": {"Tm–Sc": 3.79, "Sc–Sc": 3.79}, "lowest_mixture_of_other_formulas": [{"formula": "ScBO3", "space_group": "R-3c", "share_of_atoms": 0.75, "formation_energy_eV_per_atom": -3.273, "structure_is_from": "the Materials Project"}, {"formula": "TmBO3", "space_group": "C2/c", "share_of_atoms": 0.25, "formation_energy_eV_per_atom": -3.434, "structure_is_by_analogy": true}], "energy_above_that_mixture_meV_per_atom": 10}, "notes_on_the_results": {"notes": ["Through its 6 O, Tm shares corners with 6 Sc and 6 B. Through its 6 O, Sc1 shares corners with 2 Tm, 4 Sc (Sc–O–Sc 124 to 125°) and 6 B. Through its 6 O, Sc2 shares corners with 4 Tm, 2 Sc (Sc–O–Sc 123°) and 6 B. Through its 6 O, Sc3 shares corners with 6 Sc (Sc–O–Sc 123 to 125°) and 6 B. Through its 3 O, B1 shares corners with 1 Tm and 5 Sc. Through its 3 O, B2 shares corners with 2 Tm and 4 Sc.", "The formation energy is relative to hcp Tm (taken without spin, though weak 5d moments would lower that metal by about 25 meV per atom in r²SCAN with 4f frozen), hcp Sc (ferromagnetic in r²SCAN, unlike the real metal; the moments lower that metal by about 40 meV per Sc atom), α-rhombohedral B and O₂ molecules.", "Learned potentials relaxed some other structures of this formula and put them higher, and DFT didn't calculate them, so one may still be lower. The nearest is in space group R32, and is estimated to lie about 15 meV per atom higher.", "The relaxed crystal is itself among the listed phases, one built by analogy with a form of TbSc₃B₄O₁₂.", "No moments survive from a start with parallel spins.", "Whether the band gap is direct is left open, since the calculated cell is nearly 2 copies of a smaller one, whose bands it folds together."]}, "run_times": {"relaxation_and_ground_state": ["The learned potential PET-OMat, first guess at the structure, which DFT may not use (20 atoms): 6 s on 4 vCPUs (AMD EPYC).", "Our DFT code, r²SCAN single point, 2 runs (20 atoms): 5 s (48 k-points, spin-polarised) and 40 s (200 k-points) on 16 vCPUs.", "Our DFT code, r²SCAN relaxation (20 atoms, 48 k-points, 5 steps): 5 s on 16 vCPUs (AMD EPYC).", "Our DFT code, r²SCAN single point with band energies, 2 runs (20 atoms, 48 k-points): 7 s (bands at 24 k-points) and 15 s (bands at 187 k-points) on 16 vCPUs (Intel Xeon).", "Our DFT code, r²SCAN single point with band energies (20 atoms, 48 k-points, bands at 15 k-points): 9 s on 4 vCPUs (AMD EPYC).", "Together these used 20 vCPU-minutes."]}}